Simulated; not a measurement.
{"property": "core-level binding energies and their shifts (XPS)", "surface": "bare wurtzite ZnO(10-10)", "species": "HfCl4 (hafnium tetrachloride), adsorbed whole. Its Hf is bonded to 2 O of the surface; 4 of its Cl are each bonded to 1 Zn of the surface.", "structure_from": "r²SCAN+rVV10 in our DFT code relaxed it, after a search with a learned potential. It's the lowest structure found in which the adsorbate stays whole, and its reactions, which may lead lower, weren't searched for. In that functional it lies at -4.05 eV from the clean slab and the free adsorbate.", "series": ["Core levels after adsorption of compounds of Hf on bare wurtzite ZnO(10-10), changing the ligands", "Core levels after adsorption of the compounds MCl4 on bare wurtzite ZnO(10-10), changing the central atom M", "Core levels after adsorption of HfCl4 on the bare nonpolar faces of hexagonal semiconductors, changing the compound", "Core levels after adsorption of HfCl4 on bare oxides, changing the oxide", "Core levels after adsorption of HfCl4 on wurtzite ZnO(10-10), changing how the surface is ended"], "slab": "The slab was cut from the bulk crystal, with 4 bilayers, of which the lowest 2 are held. Its back is bare and relaxed. Here its cell has 64 Zn, 64 O, Hf and 4 Cl in all, on 1.34 nm², which makes 0.75 of the added species per nm².", "definition": "A binding energy is the energy that takes one electron out of that atom's core shell, with the other electrons relaxed and the nuclei held, as in the main line of an X-ray photoelectron spectrum (XPS). It counts from the clean face's vacuum level, with the substrate's own lines held where they are on the clean face, as spectra are aligned in practice. A measured spectrum counts from the sample's Fermi level, and so lies several eV lower, so it's the distances between the lines here, the substrate's included, that compare with one. A shift is this line less the other, so that a positive one is a higher binding energy. Its initial-state part is the change in the depth of the shell's Kohn–Sham level without a hole, and its final-state part is the rest, which is negative where the hole is better screened. Satellites, multiplets and vibrations are left out.", "method": "Plane-wave PAW DFT in VASP 6.6.1, in r²SCAN, HSE06 and PBEsol, all on that one structure, with a cutoff of 450 eV, real-space projectors, Gaussian smearing of 0.05 eV, the Γ point, and the Coulomb kernel cut off across the vacuum. The PAW files are Zn, O, Hf_sv_GW and Cl_GW. Each energy is the difference of two self-consistent total energies, with and without the hole (ΔSCF). The hole is spherical and has no spin, and the rest of the core is frozen. The runs have no spin. The electron leaves the slab. Our own classical correction turns the thin slab, with a hole in every cell, into a thick solid with one hole. It treats the hole as a charge in a layered dielectric (after Komsa and Pasquarello, Phys. Rev. Lett. 110, 095505, 2013), whose permittivity is the slab's own answer to a field in r²SCAN. With a hole the bands' fillings are held, with few or no empty bands, so VASP's warnings of too few bands and of their order are expected. The energy is minimised until a step gains under 3 meV, or for at most 16 steps (twice, if those still gain over 30), in PBEsol from the ground state's orbitals, and then in each other functional from the last one's. That aims at the state which grows out of the ground state, though where the hole pulls an empty level down, electrons can drift into it. Charges are Bader's, from critic2, and count the hole's own. They're only a rough guide to a shift, since a hole makes its atom's basin swell, and the border between two atoms of one element moves easily. So a species' gain of Bader electrons overstates what the hole draws from the slab, most of all where its atom is bonded to the surface. A bond here is a distance within about 0.4 Å of the sum of two covalent radii.", "scale": "The calculation gives only differences, so each functional is made to match one measured line of each element, which no shift depends on: Hf 4f7/2 at 14.2 eV from the Fermi level in hafnium (as given by the X-Ray Data Booklet), with HSE06 made to match r²SCAN on HfCl4 gas instead; Cl 2p3/2 at 207.39 eV in HCl gas (as given by Beach, 1985); Zn 2p3/2 at 1021.8 eV from the Fermi level in zinc (as given by the X-Ray Data Booklet), with HSE06 made to match r²SCAN on ZnMe2 gas instead; O 1s at 539.9 eV in H2O gas (as given by Ozaki et al., 2016). ", "known_errors": "Our lab check was on OH, water and small molecules on oxides, half of them on TiO₂. r²SCAN missed 14 measured shifts between two lines of one element in one sample by 0.30 eV on average, or 11% of their mean size (HSE06 by 0.31 eV and PBEsol by 0.29 eV), and by 1.1 at most, and had the right sign in 14 of the 14 of 0.2 eV or more. It missed 4 distances between lines of unlike elements by 0.34 eV on average, or 0.16% (HSE06 by 0.26 eV and PBEsol by 0.53 eV), and by 0.5 at most. That met our own marks. It had no case like this one, with such a species on this sort of substrate, so these values' errors may be larger. A transition metal's own line in a compound is less sure: r²SCAN missed 6 measured shifts of Ti, Cr, Fe and Co between gases by 0.45 eV on average, or 18% (HSE06 by 0.30 eV). The scale of Hf and Zn is set in a metallic crystal, and carries over to other materials less well. On such scales r²SCAN's binding energies of gases were off from measurements by -0.1 to +0.1 eV for Sn, -1.2 to -0.3 eV for Ti, -1.1 to -0.3 eV for Cr, +0.3 to +0.4 eV for Fe and +0.2 to +0.9 eV for Co (at most 0.3%), and no other element was tested. A distance between such a line and another element's has that error too, and shifts between like compounds should be surer. On the molecules by which we chose the PAW files, r²SCAN's shifts differed on average from those of all-electron PySCF, whose whole core relaxes, by 0.04 eV for Hf (2%; 3 molecules; 0.25 eV in the final-state part alone), 0.09 eV for Cl (3%; 7 molecules; 0.03 eV in the final-state part alone), 0.14 eV for Zn (6%; 3 molecules; 0.29 eV in the final-state part alone) and 0.03 eV for O (2%; 8 molecules; 0.05 eV in the final-state part alone). In tests on a few insulators and semiconductors, a line moved by 0.03 eV on average and 0.16 at most with the holes twice as far apart, at the same coverage (21 holes, in PBEsol); by 0.03 eV on average and 0.10 at most with a thicker slab (9 holes, in PBEsol); by 0.01 eV on average and 0.08 at most with a finer k-mesh (15 holes, in PBEsol); by 0.03 eV on average and 0.13 at most with a cutoff of 600 eV and exact projectors (9 holes, in r²SCAN). Between our thin slabs of one compound, the distance of the substrate's own lines from each other varies by up to about 0.4 eV (0.7 in SrTiO₃). No shift of a surface species from a free molecule was checked against measurements, and such a one also has the error of the face's vacuum level. The lines are for this coverage, and include the field of the species in the other cells. In three PBEsol tests outside metals, a quarter of the coverage moved a line by 0.14 to 0.37 eV, or 14 to 27% of the species' change to the vacuum level. A line also depends on its structure: bonds 0.02 Å shorter moved one molecule's Hf 4f by 0.22 eV.", "substrate": {"about": "Its own lines are of a hole on one atom near the clean slab's middle, which is only 5 Å under its outermost atoms, moved by their initial-state shifts to the mean of that element's atoms there.", "binding_energy_eV": {"Zn 2p3/2": {"r²SCAN": 1026.1, "HSE06": 1026.16, "PBEsol": 1026.03}, "O 1s": {"r²SCAN": 535.47, "HSE06": 535.37, "PBEsol": 535.62}}, "electronic_permittivity_in_the_slab's_middle_in_r²SCAN": 4.6, "change_of_the_vacuum_level_from_the_clean_face's_in_r²SCAN_eV": 0.36}, "lines": [{"line": "Hf 4f7/2", "atom": "Hf1", "which_is": "Hf in HfCl4, bonded to 4 Cl, and to 2 O of the surface", "atoms_like_it_with_itself": 1, "bond_lengths_ang": {"Cl": [2.54, 2.55, 2.57, 2.57], "surface O": [2.01, 2.01]}, "height_over_the_clean_face's_outermost_heavy_atom_ang": 1.3, "doubt": "Its energy was slow to settle, probably as electrons drifted into a level that the hole pulls down. So every functional's value may include some or all of that transfer, and a measured line may be split, or lie higher. ", "binding_energy_eV": {"r²SCAN": 22.7, "HSE06": 22.78, "PBEsol": 22.24}, "shifts": [{"from": "free HfCl4's Hf bonded to 4 Cl", "eV": {"r²SCAN": -1.57, "HSE06": -1.49, "PBEsol": -1.65}, "initial-state_part_in_r²SCAN_eV": -0.12, "final-state_part_in_r²SCAN_eV": -1.45}], "in_r²SCAN": {"bader_charge_without_and_with_the_hole_e": [2.46, 2.47], "species'_gain_of_bader_electrons_with_the_hole": 0.53, "correction_for_the_hole's_images_already_included_eV": 2.53}}, {"line": "Cl 2p3/2", "atom": "Cl2", "which_is": "Cl in HfCl4, bonded to Hf, and to Zn of the surface", "atoms_like_it_with_itself": 4, "bond_lengths_ang": {"Hf": [2.55], "surface Zn": [2.37]}, "height_over_the_clean_face's_outermost_heavy_atom_ang": 2.0, "binding_energy_eV": {"r²SCAN": 204.33, "HSE06": 204.37, "PBEsol": 204.3}, "shifts": [{"from": "free HfCl4's Cl bonded to Hf", "eV": {"r²SCAN": -1.8, "HSE06": -1.78, "PBEsol": -1.84}, "initial-state_part_in_r²SCAN_eV": -0.46, "final-state_part_in_r²SCAN_eV": -1.34}], "in_r²SCAN": {"bader_charge_without_and_with_the_hole_e": [-0.64, 0.04], "species'_gain_of_bader_electrons_with_the_hole": 0.26, "range_of_the_like_atoms'_initial-state_shifts_from_this_one_eV": [0.0, 0.08], "correction_for_the_hole's_images_already_included_eV": 2.64}}, {"line": "Zn 2p3/2", "atom": "Zn3", "which_is": "surface Zn bonded to 3 O, and to Cl of the species", "atoms_like_it_with_itself": 2, "bond_lengths_ang": {"O": [1.87, 1.99, 2.0], "species Cl": [2.37]}, "height_over_the_clean_face's_outermost_heavy_atom_ang": 0.0, "binding_energy_eV": {"r²SCAN": 1026.45, "HSE06": 1026.52, "PBEsol": 1026.36}, "shifts": [{"from": "the substrate's own line", "eV": {"r²SCAN": 0.35, "HSE06": 0.36, "PBEsol": 0.33}, "initial-state_part_in_r²SCAN_eV": 0.29, "final-state_part_in_r²SCAN_eV": 0.06}], "in_r²SCAN": {"bader_charge_without_and_with_the_hole_e": [1.25, 1.83], "correction_for_the_hole's_images_already_included_eV": 2.44}}, {"line": "Zn 2p3/2", "atom": "Zn4", "which_is": "surface Zn bonded to 3 O, and to Cl of the species", "atoms_like_it_with_itself": 2, "bond_lengths_ang": {"O": [1.9, 1.93, 2.07], "species Cl": [2.34]}, "height_over_the_clean_face's_outermost_heavy_atom_ang": -0.1, "binding_energy_eV": {"r²SCAN": 1027.11, "HSE06": 1027.2, "PBEsol": 1026.98}, "shifts": [{"from": "the substrate's own line", "eV": {"r²SCAN": 1.0, "HSE06": 1.04, "PBEsol": 0.95}, "initial-state_part_in_r²SCAN_eV": 0.97, "final-state_part_in_r²SCAN_eV": 0.03}], "in_r²SCAN": {"bader_charge_without_and_with_the_hole_e": [1.25, 1.82], "correction_for_the_hole's_images_already_included_eV": 2.46}}, {"line": "O 1s", "atom": "O5", "which_is": "surface O bonded to 3 Zn, and to Hf of the species", "atoms_like_it_with_itself": 2, "bond_lengths_ang": {"Zn": [2.01, 2.03, 2.07], "species Hf": [2.01]}, "height_over_the_clean_face's_outermost_heavy_atom_ang": -0.2, "binding_energy_eV": {"r²SCAN": 535.83, "HSE06": 535.8, "PBEsol": 535.94}, "shifts": [{"from": "the substrate's own line", "eV": {"r²SCAN": 0.37, "HSE06": 0.43, "PBEsol": 0.32}, "initial-state_part_in_r²SCAN_eV": 0.28, "final-state_part_in_r²SCAN_eV": 0.09}], "in_r²SCAN": {"bader_charge_without_and_with_the_hole_e": [-1.26, -0.8], "correction_for_the_hole's_images_already_included_eV": 2.46}}], "agreement_of_the_functionals": {"shifts_whose_sign_they_agree_on": 5, "shifts_whose_sign_they_disagree_on": 0, "their_mean_span": "0.09 eV, or 8% of the shifts' mean size"}, "clean_face's_top_atoms'_binding_energies_in_r²SCAN_eV": ["O bonded to 3 Zn, 0.0 Å deep: 534.74", "Zn bonded to 3 O, 0.3 Å deep: 1026.92", "Zn bonded to 4 O, 0.8 Å deep: 1025.75", "O bonded to 4 Zn, 1.0 Å deep: 535.83"], "structure": {"about": "In Å, with z along the outward normal. The atoms with lines are numbered, and the rest of the species and the slab's nearest atoms follow.", "cell_ang": [[12.903, 0.0, 0.0], [0.0, 10.392, 0.0], [0.0, 0.0, 22.0]], "atoms": ["Hf1 0.00 0.00 0.00", "Cl2 1.61 1.83 0.71", "Zn3 -1.61 3.11 -1.29", "Zn4 -1.62 -2.25 -1.38", "O5 -1.34 -0.20 -1.49", "Cl -1.61 1.83 0.71", "Cl -1.60 -1.80 0.91", "Cl 1.60 -1.80 0.91", "O -1.62 4.98 -1.34", "O -3.20 -2.82 -2.26", "O 0.00 -2.84 -2.25", "O -3.17 2.34 -2.26", "O 0.00 2.45 -2.27", "Zn 0.00 0.61 -2.75", "O 1.34 -0.20 -1.49", "Zn -3.18 0.39 -2.13", "Zn 1.62 -2.25 -1.38", "Zn 1.61 3.11 -1.29", "Zn 0.00 5.54 -2.15", "Zn -3.22 5.56 -2.16", "O 0.00 -0.32 -4.35", "O -3.21 -0.24 -4.06", "Zn 0.00 -2.28 -4.15", "Zn -3.21 -2.20 -4.17", "Zn -4.81 3.13 -1.67", "Zn -4.84 -2.05 -1.65", "Zn -3.20 2.99 -4.15", "Zn 0.00 3.10 -4.16", "O 3.17 2.34 -2.26", "O -4.79 -0.23 -1.34", "Zn 3.18 0.39 -2.13"]}, "run_times": ["the ground state of a slab in VASP, in PBEsol and then r²SCAN and then HSE06, with its answer to a field (133 atoms): 4,708 s on 16 vCPUs (AMD EPYC).", "a core hole of a slab in VASP, in PBEsol and then r²SCAN and then HSE06, 5 runs (133 atoms): 2,494 to 4,416 s each on 16 vCPUs (AMD EPYC, Intel Xeon)."]}